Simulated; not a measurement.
{"material": "monolayer ZrSe₃ on Pt(110)", "family": "contacts to monolayer semiconductors", "design": {"channel": "ZrSe3", "contact": "Pt", "face": "(110)"}, "system": "monolayer ZrSe₃ on Pt(110)", "channel": "ZrSe₃", "contact": "Pt", "contact_structure": "fcc", "contact_face": "(110)", "method": "One unstrained sheet on a slab of the contact, relaxed in r²SCAN+rVV10 by our DFT code, with 0.1 eV of Gaussian smearing, from a structure that the learned potential PET-MAD had chosen and relaxed. The free sheet's HSE06 band edges, with spin–orbit shifts from r²SCAN in VASP, are placed by the electrostatic potential at the sheet's innermost atoms. The values are the cells' weighted mean.", "check_against_measurements": {"summary": "Against published spectra of 18 monolayers on clean conductors (such as those of Bruix et al.), hole barriers were 0.20 eV off (root mean square, and 0.64 at worst), and the change from one channel to another 0.13 eV off, while three monolayer transistors' electron barriers (Xing et al. and Liu et al.) were 0.16 to 0.63 eV under the calculated ones. The change from one contact to another is much less sure: in those spectra it was 0.23 eV off, no better than predicting no change (0.20), and in devices, mostly of thicker flakes that were calculated as one sheet, it was 0.34 eV off against 0.42, a gain that rests on one laboratory's series, with only 5 of 14 large calculated changes measured at half their size or more. One more measured contact gave no result, as its relaxation didn't settle. A later comparison, with one spectrum each of MoSSe, WSSe, PtTe₂, phosphorene, arsenene and PbI₂ (such as that of Sakano et al.), was worse: their hole barriers were 0.38 eV off (0.73 for phosphorene), and a change of channel 0.41 eV, against 0.73 for predicting none. Beyond those, only the dichalcogenides of Mo and W, PtSe₂, InSe and GaSe were compared. The other properties, the metallic compounds and most of the other contacts weren't.", "properties": {"electron barrier": {"bar": "missed, with an error of 0.23 eV in a change of contact in spectra, against 0.20 for predicting no change, though it met the bar in devices and, over all the spectra, for a change of channel", "least_change_taken_as_resolved": "0.45 eV"}, "hole barrier": {"bar": "missed, with an error of 0.23 eV in a change of contact in spectra, against 0.20 for predicting no change, though it met the bar in devices and, over all the spectra, for a change of channel", "least_change_taken_as_resolved": "0.45 eV"}}, "failed": {"a barrier's change between two contacts, against spectra": "an error in a change of 0.23 eV, against a bar of 0.40 and 0.20 for predicting no change, though it beat that against devices"}}, "limits": "This is an ideal, clean and static contact to an undoped sheet, unlike a metal that is evaporated straight onto one. The free sheet's edges are moved rigidly, which leaves out the contact's screening of the gap and the mixing of their states. Barriers read from transistors can be far lower. Only pure Fe, Co and Ni have spin, and no charge density wave is looked for, though a contact's free top layer can relax into one. The sheet can shift one thin slab's work function by up to about 0.3 eV.", "caution": "Some of these results are doubtful; see the notes after them.", "definitions": "The electron barrier is the sheet's conduction edge less the Fermi level, and the hole barrier the Fermi level less its valence edge. The spacing is between the two facing planes of atoms. The work of separation parts the two without letting either relax.", "free_sheet": {"structure": "ZrSe₃ type", "lattice_A": [3.761, 5.448], "ionisation_energy_eV": 5.752, "electron_affinity_eV": 4.528}, "values": {"electron_barrier_eV": 0.342, "hole_barrier_eV": 0.881, "work_function_of_slab_underside_eV": 5.608, "vacuum_level_change_on_adding_sheet_eV": -0.617, "rigid_work_of_separation_J_per_m2": 2.21, "spacing_between_outer_planes_A": 2.401}, "cells": [{"contact_thickness": "6 planes", "contact_strains": [-0.0184, -0.0417], "area_A2": 20.49, "weight": 0.5, "values": {"electron_barrier_eV": 0.362, "hole_barrier_eV": 0.862, "work_function_of_slab_underside_eV": 5.623, "vacuum_level_change_on_adding_sheet_eV": -0.616, "rigid_work_of_separation_J_per_m2": 2.182, "spacing_between_outer_planes_A": 2.397}, "largest_force_eV_per_A": 0.008, "structure_from_learned_potential": {"cell_A": [[3.761, 0.0, 0.0], [0.0, 5.448, 0.0], [0.0, 0.0, 29.865]], "symbols": ["Zr", "Zr", "Se", "Se", "Se", "Se", "Se", "Se", "Pt", "Pt", "Pt", "Pt", "Pt", "Pt", "Pt", "Pt", "Pt", "Pt", "Pt", "Pt"], "positions_A": [[3.7, 4.098, 21.232], [5.576, 6.825, 18.212], [3.697, 5.461, 16.667], [5.581, 5.268, 22.865], [3.694, 8.183, 16.668], [5.58, 8.358, 22.842], [3.698, 6.824, 20.192], [5.581, 9.55, 19.244], [-0.003, 0.009, 14.247], [-0.003, 2.718, 14.246], [1.877, 4.088, 12.88], [1.878, 1.363, 12.868], [0.0, 2.724, 11.435], [0.0, 0.0, 11.435], [1.88, 1.362, 9.876], [1.88, 4.086, 9.876], [0.0, 0.0, 8.349], [0.0, 2.724, 8.349], [1.88, 4.086, 7.0], [1.88, 1.362, 7.0]]}, "structure_after_dft": {"cell_A": [[3.761, 0.0, 0.0], [0.0, 5.448, 0.0], [0.0, 0.0, 29.865]], "symbols": ["Zr", "Zr", "Se", "Se", "Se", "Se", "Se", "Se", "Pt", "Pt", "Pt", "Pt", "Pt", "Pt", "Pt", "Pt", "Pt", "Pt", "Pt", "Pt"], "positions_A": [[3.699, 4.088, 21.145], [5.577, 6.814, 18.14], [3.696, 5.435, 16.653], [5.58, 5.268, 22.765], [3.696, 8.193, 16.653], [5.58, 8.356, 22.764], [3.696, 6.813, 20.134], [5.581, 9.537, 19.176], [0.002, 0.013, 14.256], [0.002, 2.713, 14.255], [1.88, 4.087, 12.884], [1.88, 1.363, 12.858], [0.0, 2.724, 11.424], [0.0, 0.0, 11.424], [1.88, 1.362, 9.946], [1.88, 4.086, 9.946], [0.0, 0.0, 8.424], [0.0, 2.724, 8.424], [1.88, 4.086, 7.08], [1.88, 1.362, 7.08]]}}, {"contact_thickness": "7 planes", "contact_strains": [-0.0184, -0.0417], "area_A2": 20.49, "weight": 0.5, "values": {"electron_barrier_eV": 0.323, "hole_barrier_eV": 0.901, "work_function_of_slab_underside_eV": 5.593, "vacuum_level_change_on_adding_sheet_eV": -0.618, "rigid_work_of_separation_J_per_m2": 2.238, "spacing_between_outer_planes_A": 2.405}, "largest_force_eV_per_A": 0.011, "structure_from_learned_potential": {"cell_A": [[3.761, 0.0, 0.0], [0.0, 5.448, 0.0], [0.0, 0.0, 31.361]], "symbols": ["Zr", "Zr", "Se", "Se", "Se", "Se", "Se", "Se", "Pt", "Pt", "Pt", "Pt", "Pt", "Pt", "Pt", "Pt", "Pt", "Pt", "Pt", "Pt", "Pt", "Pt"], "positions_A": [[3.695, 1.373, 22.735], [5.566, 4.096, 19.717], [3.687, 2.734, 18.17], [5.575, 2.549, 24.361], [3.686, 5.455, 18.173], [5.576, 5.639, 24.351], [3.689, 4.097, 21.696], [5.575, 6.822, 20.748], [-0.003, -0.007, 15.751], [-0.003, 2.732, 15.751], [1.877, 4.088, 14.38], [1.877, 1.363, 14.391], [0.0, 2.724, 12.935], [0.0, 0.0, 12.935], [1.88, 1.362, 11.401], [1.88, 4.086, 11.401], [0.0, 0.0, 9.888], [0.0, 2.724, 9.888], [1.88, 4.086, 8.349], [1.88, 1.362, 8.349], [0.0, 2.724, 7.0], [0.0, 0.0, 7.0]]}, "structure_after_dft": {"cell_A": [[3.761, 0.0, 0.0], [0.0, 5.448, 0.0], [0.0, 0.0, 31.361]], "symbols": ["Zr", "Zr", "Se", "Se", "Se", "Se", "Se", "Se", "Pt", "Pt", "Pt", "Pt", "Pt", "Pt", "Pt", "Pt", "Pt", "Pt", "Pt", "Pt", "Pt", "Pt"], "positions_A": [[3.694, 1.364, 22.621], [5.572, 4.088, 19.616], [3.69, 2.708, 18.132], [5.575, 2.544, 24.241], [3.69, 5.469, 18.132], [5.575, 5.632, 24.241], [3.69, 4.088, 21.611], [5.576, 6.812, 20.654], [0.001, -0.014, 15.728], [0.001, 2.739, 15.728], [1.88, 4.086, 14.35], [1.88, 1.362, 14.389], [0.0, 2.724, 12.922], [0.0, 0.0, 12.922], [1.88, 1.362, 11.438], [1.88, 4.086, 11.438], [0.0, 0.0, 9.978], [0.0, 2.724, 9.978], [1.88, 4.086, 8.46], [1.88, 1.362, 8.46], [0.0, 2.724, 7.118], [0.0, 0.0, 7.118]]}}], "notes_on_the_results": {"notes": ["in the slab's own method the sheet's conduction edge lies at +0.08 eV from the Fermi level, so with 0.1 eV of smearing electrons enter that band and hold the Fermi level there; the electron barrier uses HSE06's edge with its spin–orbit shift, which lies at +0.26 eV from that one", "a bond in the sheet has changed by over 10%, so the barriers only say where the free sheet's edges would lie"]}, "run_times": ["starting structure from the learned potential PET-MAD, 2 runs (20 to 22 atoms): 26 to 27 s each on 16 vCPUs (AMD EPYC).", "r²SCAN+rVV10 relaxation in our DFT code, 2 runs (20 to 22 atoms): 105 to 162 s each on 16 vCPUs (AMD EPYC, Intel Xeon).", "r²SCAN+rVV10 single point in our DFT code, 2 runs (20 to 22 atoms): 45 to 108 s each on 16 vCPUs (AMD EPYC, Intel Xeon).", "r²SCAN+rVV10 single points on the whole and its two parts in our DFT code, 2 runs (20 to 22 atoms): 57 to 261 s each on 16 vCPUs (AMD EPYC, Intel Xeon)."]}